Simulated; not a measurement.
{"formula": "Sr3TeS2", "space_group": "Immm", "property": "point defect", "of": {"defect": "F on Te's site"}, "method": {"name": "DD-RSH-CAM supercell at one k-point, with the atoms held where r²SCAN+rVV10 left them after a search in PBEsol, and corrected for its size", "program": "VASP 6.6.1, with our DFT code for the band gap and the permittivities, and pydefect 0.10.1 for the correction", "known_error": "Seventeen donors' levels were 0.19 eV from measured ones on average, but the six deeper than 0.1 eV were 0.4 off and the worst 1.7."}, "notes": ["Charges from +1 to −1 were calculated, in a supercell of 48 atoms whose images lie 10.8 Å apart. There, at one mean-value k-point, away from Γ, VASP relaxed eleven defect structures with PBEsol, and then, with r²SCAN+rVV10, the best at each charge that the defect held. A relaxation stops, often at its first step in the second functional, once it is predicted to gain under 4 meV more in the first or 8 meV in the second, and that gain is counted. One that runs out of steps may have up to 50 meV left. The size correction (after Kumagai and Oba) uses a static permittivity of 10.6 to 14.2 by axis.", "Only the nearest neighbours are listed, so longer bonds may be left out.", "The remaining notes are on the crystal's structure and ground state.", "The gap in r²SCAN+rVV10 is typically 20 to 30% too narrow, by our tests.", "With spin–orbit coupling a gap in r²SCAN+rVV10 is usually too narrow, so it needn't be nearer the real one than the gap without."], "caution": "Some of these results are doubtful; see the notes after them.", "values": {"host_band_gap_eV": 3.27, "stable_charges": [1, 0], "transition_levels": [{"charges": "+1/0", "above_valence_band_eV": 2.73, "below_conduction_band_eV": 0.54}]}, "structure": {"cell": {"a": 4.384, "b": 6.296, "c": 13.246}, "sites": [["Sr", "2a", 0, 0, 0], ["Sr", "4i", 0, 0, 0.3176], ["Te", "2d", 0.5, 0, 0.5], ["S", "4j", 0.5, 0, 0.165]], "relaxed_in": "r²SCAN+rVV10", "starting_structure": "a calculated one from the Alexandria database"}, "ground_state": {"method": "r²SCAN+rVV10", "program": "our DFT code", "energy_above_hull_meV_per_atom": 55, "magnetic_order": "none"}, "notes_on_the_results": {"notes": ["VASP then ran DD-RSH-CAM on two of the defect's structures and on the perfect cell, with the atoms held. Those are the states that were stable in r²SCAN or might become so, and the hybrid hasn't tested any other charge. The valence-band top is the perfect cell's highest level, moved by r²SCAN's step from its k-point to the true top, and the gap of 3.3 eV is DD-RSH-CAM's by our DFT code. These values leave out spin–orbit coupling, which narrows the ground state's gap by 0.10 eV. DD-RSH-CAM's share of exact exchange falls from 100% at short range to 21% at long range, which is the inverse of the crystal's electronic permittivity, and is half way between at 0.4 Å.", "As the Fermi level rises through the gap, the defect's charge goes from +1 to 0. (+1/0) lies 2.73 eV above the valence-band top and 0.54 eV below the conduction-band bottom. No negative state was found to be stable in the gap.", "Counting from the valence-band top, the study from r²SCAN+rVV10's energies, in HSE06's gap of 2.6 eV, has (+1/0) at 2.25 eV. That puts (+1/0) 0.40 eV below HSE06's conduction-band bottom.", "At a charge of +1, it has 3 Sr at 2.54 Å, where Te had 6 Sr at 3.15 to 3.26 Å (of which 3 Sr are now 3.78 to 4.13 Å away), and lies 1.0 Å off the site. At a charge of 0, with one unpaired electron and 61% of the atoms' spin on three Sr and one F, it has 3 Sr at 2.43 Å, where Te had 6 Sr at 3.15 to 3.26 Å (of which 3 Sr are now 4.07 to 4.36 Å away), and lies 1.5 Å off the site.", "At a charge of −1 the extra electrons spread widely from each of the search's usual starting structures that settled in PBEsol, whose conduction band lies too low. So four distorted starting structures were relaxed again at a k-point where that band lies 0.73 eV higher. None gave a settled structure with those electrons localised in the gap. A DX centre isn't ruled out."]}, "run_times": {"this_property": ["Our DFT code, r²SCAN DFPT permittivity and Born charges with their ground state (6 atoms, 72 k-points, further k-points of its own for the field's response): 85 s on 4 vCPUs (Intel Xeon).", "Our DFT code, RPA@r²SCAN dielectric matrix at one q-point with its ground state (6 atoms, 4 k-points, 763 empty bands, 150 eV screening cutoff): 16 s on 16 vCPUs (Intel Xeon).", "Our DFT code, DD-RSH-CAM single point (6 atoms, 48 k-points): 31 s on 16 vCPUs (Intel Xeon).", "Our DFT code, DD-RSH-CAM's screened stand-in single point with band energies (6 atoms, 48 k-points, bands at 2 k-points): 60 s on 16 vCPUs (Intel Xeon).", "Our DFT code, r²SCAN single point, 2 runs (6 atoms): 6 s (48 k-points) and 10 s (192 k-points) on 4 vCPUs (AMD EPYC).", "Our DFT code, r²SCAN single point with band energies, 3 runs (6 atoms): from 8 s (48 k-points, bands at 24 k-points) to 13 s (48 k-points, bands at 78 k-points) on 4 vCPUs, summing to 31 s.", "Our DFT code, HSE06 single point with band energies (6 atoms, 48 k-points, bands at 2 k-points): 45 s on 16 vCPUs (Intel Xeon).", "Our DFT code, r²SCAN DFPT Γ-point phonons, permittivity and Born charges with their ground state (6 atoms, 72 k-points, further k-points of its own for the field's response): 37 s on 16 vCPUs (Intel Xeon).", "pydefect, finite-size charge corrections, 10 runs: 2 to 3 s each on 4 vCPUs, summing to 22 s.", "Its runs, timed or not, include those on the perfect crystal, and the semilocal search for the defect's structures."]}}